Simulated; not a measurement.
{"formula": "NiRh9Ir2", "space_group": "P4/mmm", "property": "magnetic ground state among collinear orders", "method": {"name": "r²SCAN", "program": "dft", "known_error": "On metals of V to Ni other than oxides and halides in our tests, it told rightly whether a magnet has a net moment or is an antiferromagnet in 82 of 96, made strong magnets' net moments 14% too large on average, and gave moments to 13 of 22 that have no magnetic order. Its competing phases and elements may have used any of our builds. Put on one zero, their energies agreed within 0.13 meV per atom in nine of ten, but about one magnetic run in fifty ended in another state."}, "notes": ["The moments are spins alone, and a site's is that within a sphere whose radius is about 0.4 of its atom's shortest bond.", "A label such as Rh1 counts that element's sites, in the structure's order.", "The values with spin–orbit coupling rest on a further run, with no atom moved and the spins started along c. All the others leave it out.", "Plain r²SCAN's moments in the antiferromagnetic metals that we tested were about right where the measured ones are large, but 1 to 2 μB too high where those are about 2 μB or less. Plain r²SCAN also gives moments, small or large, to many metals that have no magnetic order."], "caution": "Some of these results are doubtful; see the notes after them.", "values": {"magnetic_order": "antiferromagnetic", "kind_of_order_is_decided_in_this_method": false, "net_moment_μB_per_formula_unit": 0.0, "site_moments_μB": {"Ni": [0.9, -0.9], "Rh1": [0.4, -0.4], "Rh3": [0.08, -0.08], "Rh4": [0.21, -0.21]}, "with_spin_orbit": {"sizes_of_spin_moments_μB": {"Ni": 0.87, "Rh": {"from": 0.0, "to": 0.38}}}, "without_it_on_the_same_k_points": {"sizes_of_spin_moments_μB": {"Ni": 0.88, "Rh": {"from": 0.0, "to": 0.38}}}, "list_of_orders": [{"order": "parallel spins", "energy_meV_per_magnetic_atom": 0}, {"order": "the ground state's order (spins opposed in none of the Ni–Ni pairs at 3.79 Å and all at 11.35 Å)", "energy_meV_per_magnetic_atom": 0.1}, {"order": "spins opposed in half of the Ni–Ni pairs at 3.79 Å and all at 11.35 Å (no moment on Rh)", "energy_meV_per_magnetic_atom": 42}, {"order": "spins opposed in half of the Ni–Ni pairs at 3.79 Å and none at 11.35 Å (no moment on Rh)", "energy_meV_per_magnetic_atom": 44}]}, "structure": {"cell": {"a": 3.791, "c": 11.348}, "sites": [["Ni", "1a", 0, 0, 0], ["Rh", "1c", 0.5, 0.5, 0], ["Rh", "2e", 0, 0.5, 0.5], ["Rh", "2h", 0.5, 0.5, 0.3332], ["Rh", "4i", 0, 0.5, 0.1638], ["Ir", "2g", 0, 0, 0.3291]], "relaxed_in": "r²SCAN", "starting_structure": "a calculated one from the Alexandria database"}, "ground_state": {"method": "r²SCAN", "program": "dft", "energy_above_hull_meV_per_atom": 19}, "notes_on_the_results": {"notes": ["By their coarse meshes of k-points, the list's energies can be several meV off.", "The magnetic order is undecided, since the lowest states are too close to rank with confidence. One of them has a net moment of 1.9 μB per formula unit, and the values are for another. Spins are parallel out to 10.72 Å, and opposed in all of the Ni–Ni pairs at 11.35 Å and in none at 11.37 Å. The spins form alternating (001) layers, 11.3 Å apart.", "This is the lowest state found from 11 collinear starts. The list's distances and energies, per Ni, are from rougher runs with fewer k-points, on the structure relaxed from parallel spins. With the full k-points, and relaxed only where that promised a gain, this state lies 0.6 meV per Ni below parallel spins. Relaxing this order promised next to no gain, so its structure is the one to which the parallel start relaxed. The list leaves out further states, from +48 up."]}}